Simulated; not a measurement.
{"title": "H* → H(g), at a surface N adatom on H-covered AlN(0001)-2×2 with N adatoms", "sort": "desorption of a radical", "process": "epitaxy on AlN from the vapour, or its doping, pretreatment or contamination", "equation": "H* → H(g)", "surface": "H-covered AlN(0001)-2×2 with N adatoms: the face that ends in Al, with one adatom over a hollow and one rest atom in each 2×2 unit. Each dangling bond bears H. The site is an adatom and the nearest rest atom (N and Al), which each bear H. The step takes place at the first of those two atoms. In the equation, * marks a group on the surface.", "series": [{"series": "desorption of a radical, as the reaction changes (crystal: AlN; face: (0001)-2×2 with N adatoms; cover of the other sites: H; other atom's group: H)", "what_changes": "the reaction", "here": "H* → H(g), at a surface N adatom"}, {"series": "desorption of a radical, as the crystal changes (reaction: H* → H(g); face: (0001)-2×2 with N adatoms; cover of the other sites: H; other atom's group: H; at a surface N adatom)", "what_changes": "the crystal", "here": "AlN"}, {"series": "desorption of a radical, as the face changes (reaction: H* → H(g); crystal: AlN; cover of the other sites: H; other atom's group: H)", "what_changes": "the face", "here": "(0001)-2×2 with N adatoms, at a surface N adatom"}], "method": {"slab": "The slab has 8 atomic layers, and was built at the bulk's r²SCAN+rVV10 lattice constants. Its lowest two layers are held, as is the underside's ending of H on three dangling bonds in four and BF₃ on the fourth. The top's reconstruction and cover were chosen, and weren't tested against others. For this record DFT relaxed all but the 45 held atoms of the slab's 126 (Al₄₈B₃N₅₁H₁₅F₉), in a periodic cell of 10.75 by 10.75 Å at 120° (1.00 nm²) that is 25 Å high.", "dft": "Plane-wave PAW DFT in our DFT code, with a cutoff of 570 eV (around which the plane waves fade out), a 2×2 mesh of k-points shifted from Γ by 0.5 and 0.5 of a step, Gaussian smearing of 0.02 eV and a dipole correction. Each gas is one molecule in a box, at the same cutoff. Structures were converged on r²SCAN+rVV10's own forces, to 0.03 eV/Å unless a doubt says otherwise, by our optimiser, in which a learned potential only chooses the next point. Each energy is then a single point with a search for lower electronic states, magnetic ones included. The values in HSE06-D3(BJ), rev-vdW-DF2, RPBE and ωB97M-V are such single points on r²SCAN+rVV10's structures, and not those methods' own minima or saddles. RPBE has no dispersion term, so can put a state that dispersion binds, as it does a large adsorbed molecule, far too high.", "search": "Where a state's sites or forms were searched, that was done with the potential PET-MAD (PET-MAD-S 1.6, learned from r²SCAN without spin), with D3(BJ) added. DFT relaxed the lowest few, and its lowest is given, passing over any that were seen to have split or swapped atoms. A lower form may exist."}, "known_errors": ["Too few measurements were found to check this sort of step. Against the measured barrier to methyl's desorption from GaAs(001), whose face and coverage needn't be ours, r²SCAN+rVV10 was 0.37 eV too low (19% of its size). On the same structures the error was 0.26 eV (13%) in HSE06-D3(BJ), 0.36 eV (18%) in rev-vdW-DF2, 0.74 eV (38%) in RPBE.", "On our structures, mostly of non-metals, VASP's single points repeated 133 of r²SCAN+rVV10's barriers to 0.008 eV on average (1% of their mean size), and 159 reaction energies to 0.012 eV (1%). A finer k-mesh moved such values by under 0.01 eV on average (under 1%), and by 0.17 eV at most.", "Energies are electronic ones, extrapolated to no smearing, with no zero-point, thermal or entropy terms and no spin–orbit coupling. They hold for this slab and coverage, and the slab's size wasn't varied for this case."], "values": [{"quantity": "desorption energy", "definition": "The energy that it takes to break the N–H bond and carry the radical to the gas, with the surface relaxed before and after. No path between the two was calculated.", "eV": {"r²SCAN+rVV10": 5.09, "HSE06-D3(BJ)": 5.18, "rev-vdW-DF2": 5.19, "RPBE": 4.92, "ωB97M-V": 5.34}, "agreement": "The slab's 4 methods with dispersion agree on the sign, and span 0.25 eV, or 5% of r²SCAN+rVV10's value. RPBE, without dispersion, has the same sign as r²SCAN+rVV10."}], "states": {"about": "All of these are r²SCAN+rVV10's, unless a key names another method. An atom's number is its place in the cell, and a bonded neighbour is any atom within about 1.3 times the sum of the covalent radii, which at a saddle can be a mere contact. Atoms' moments are Hirshfeld's. A slab's gap and edges are those of the whole thin slab at its k-points, surface states and underside included, so they aren't the material's own. Those points omit Γ, so they can overstate even the slab's gap, and serve only to compare states. The dipole is the whole cell's, and is positive where its positive end is on top.", "each": [{"state": "the surface before", "formula": "Al₄₈B₃N₅₁H₁₅F₉", "forms_relaxed_by_dft": 2, "bonded_neighbours_Å": {"N119": "H125 1.01, Al10 1.99, Al7 2.00, Al6 2.00", "H125": "N119 1.01"}, "bader_charges_e": {"N119": -1.99, "H125": 0.37}, "gap_eV": {"r²SCAN+rVV10": 4.36, "HSE06-D3(BJ)": 5.11}, "band_edges_from_the_vacuum_eV": {"r²SCAN+rVV10": {"highest_filled": -6.33, "lowest_empty": -1.97}, "HSE06-D3(BJ)": {"highest_filled": -6.86, "lowest_empty": -1.75}}, "dipole_e_Å": 1.11, "positions_Å": "Al6 3.49 3.27 16.15; Al7 1.08 4.66 16.15; Al10 3.49 6.05 16.15; N119 2.69 4.66 17.33; H125 2.69 4.66 18.35"}, {"state": "the surface after", "formula": "Al₄₈B₃N₅₁H₁₄F₉", "forms_relaxed_by_dft": 2, "bonded_neighbours_Å": {"N119": "Al10 1.98, Al6 1.98, Al7 1.98"}, "bader_charges_e": {"N119": -1.69}, "moments_muB": {"cell": 1.0, "N119": 0.78}, "gap_eV": {"r²SCAN+rVV10": 2.18, "HSE06-D3(BJ)": 3.17}, "band_edges_from_the_vacuum_eV": {"r²SCAN+rVV10": {"highest_filled": -6.31, "lowest_empty": -4.14}, "HSE06-D3(BJ)": {"highest_filled": -6.85, "lowest_empty": -3.68}}, "dipole_e_Å": 0.94, "positions_Å": "Al6 3.51 3.24 16.15; Al7 1.06 4.66 16.15; Al10 3.51 6.07 16.15; N119 2.69 4.66 17.27"}, {"state": "H in the gas", "formula": "H", "bonded_neighbours_Å": {"H1": "none"}, "bader_charges_e": {"H1": 0.0}, "moments_muB": {"molecule": 1.0, "H1": 1.0}}]}, "run_times": ["relaxations with the learned potential PET-MAD and D3(BJ), 2 runs (125 to 126 atoms): 55 to 75 s each on 8 vCPUs (AMD EPYC).", "r²SCAN+rVV10 relaxation in our DFT code, with the learned potential PET-MAD choosing the steps, 4 runs (125 to 126 atoms): 82 to 250 s each on 16 vCPUs (AMD EPYC, Intel Xeon).", "r²SCAN+rVV10 single point in our DFT code, with a search for lower electronic states, 4 runs (125 to 126 atoms): 87 to 258 s each on 16 vCPUs (AMD EPYC, Intel Xeon 6975P-C).", "rev-vdW-DF2 single point in our DFT code, with a search for lower electronic states, 2 runs (125 to 126 atoms): 80 to 122 s each on 16 vCPUs (Intel Xeon, Intel Xeon 6975P-C).", "RPBE single point in our DFT code, with a search for lower electronic states, 2 runs (125 to 126 atoms): 63 to 123 s each on 16 vCPUs (Intel Xeon).", "HSE06-D3(BJ) single point in our DFT code, with a search for lower electronic states (126 atoms): 30 s on one H100.", "ωB97M-V single point in our DFT code, with a search for lower electronic states (126 atoms): 44 s on one H100.", "HSE06-D3(BJ) single point in our DFT code, with a search for lower electronic states (125 atoms): 510 s on 16 vCPUs (AMD EPYC).", "ωB97M-V single point in our DFT code, with a search for lower electronic states (125 atoms): 2,021 s on 16 vCPUs (AMD EPYC).", "r²SCAN+rVV10 relaxation of a molecule in our DFT code, with the learned potential PET-MAD choosing the steps (1 atoms): 53 s on 8 vCPUs (AMD EPYC).", "r²SCAN+rVV10 single point of a molecule in our DFT code, with a search for lower electronic states (1 atoms): 44 s on 8 vCPUs (AMD EPYC).", "rev-vdW-DF2 single point of a molecule in our DFT code, with a search for lower electronic states (1 atoms): 23 s on 8 vCPUs (AMD EPYC).", "RPBE single point of a molecule in our DFT code, with a search for lower electronic states (1 atoms): 16 s on 8 vCPUs (AMD EPYC).", "HSE06-D3(BJ) single point of a molecule in our DFT code, with a search for lower electronic states (1 atoms): 15 s on 8 vCPUs (AMD EPYC).", "ωB97M-V single point of a molecule in our DFT code, with a search for lower electronic states (1 atoms): 34 s on 8 vCPUs (AMD EPYC)."]}